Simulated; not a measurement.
{"formula": "TlMnICl2", "space_group": "P2_1/m", "property": "magnetic ordering temperature, exchange couplings and magnons", "method": {"name": "r²SCAN+U+rVV10 (U = 1.7 eV on Mn) fit to collinear orders' energies, with a classical Monte Carlo", "program": "The DFT code and UppASD 6.0.2", "known_error": "On oxides and fluorides with a U it was mostly too low, and came within a quarter of the measured ordering temperature for 7 of 9 in our first test but only 1 of 11 in a second, where it gave 0.1 to 2 times the measured one, and it was far too high for a ferromagnetic iodide."}, "notes": ["The couplings are from the energies of collinear orders, with the relaxed crystal held. 15 runs were made, in cells of up to 20 atoms. The k-meshes have 16 to 32 points. The order's distortion, which is averaged out of the structure, is left out of these runs too. It lowers the calculated order, so the model can understate that order's stability and its ordering temperature.", "The magnons are from linear spin-wave theory without anisotropy.", "The Curie–Weiss temperature is much rougher than an ordering temperature, and can have the wrong sign where couplings compete.", "A coupling's neighbours are the number of such pairs that an atom of its first site has, on average.", "With the same couplings, quantum spins S would have mean-field and Curie–Weiss temperatures (S + 1)/S times as large as these classical ones.", "With a U the couplings and magnons may still be too strong. Classical spins order too low, which can hide that in the temperature.", "The values leave out spin–orbit coupling.", "The remaining notes are on the crystal's structure and ground state.", "In our tests on five chlorides and bromides, the gap in r²SCAN with a U was up to 1.5 eV too narrow.", "With spin–orbit coupling a gap in r²SCAN+U+rVV10 is usually too narrow, so it needn't be nearer the real one than the gap without.", "r²SCAN+U+rVV10 can choose the wrong magnetic order, or give one to a crystal that really has none."], "caution": "Some of these results are doubtful; see the notes after them.", "values": {"neel_temperature_K": 11, "mean_field_temperature_K": 54, "curie_weiss_temperature_K": -60, "model_keeps_the_order": true, "magnon_bandwidth_meV": 5.9, "fastest_magnon_speed_km_per_s": 4.1, "slowest_magnon_speed_km_per_s": 0.59, "mean_spins_with_what_they_induce_μB": {"Mn": 5.0}, "chief_couplings": [{"pair": "Mn–Mn", "distance_Å": 3.89, "neighbours": 2, "spins": "half opposed", "J_meV": -0.34}, {"pair": "Mn–Mn", "distance_Å": 5.19, "neighbours": 2, "spins": "opposed", "J_meV": -6.81}, {"pair": "Mn–Mn", "distance_Å": 5.22, "neighbours": 2, "spins": "half opposed", "J_meV": -0.41}, {"pair": "Mn–Mn", "distance_Å": 7.2, "neighbours": 2, "spins": "opposed", "J_meV": -0.11}, {"pair": "Mn–Mn", "distance_Å": 8.47, "neighbours": 2, "spins": "opposed", "J_meV": -0.05}]}, "structure": {"cell": {"a": 8.469, "b": 5.193, "c": 7.205, "beta": 92.75}, "sites": [["Tl", "2e", 0.1581, 0.25, 0.2693], ["Mn", "2e", 0.4478, 0.25, 0.8055], ["I", "2e", 0.1264, 0.25, 0.7542], ["Cl", "2e", 0.5342, 0.25, 0.1368], ["Cl", "2e", 0.656, 0.25, 0.6051]], "relaxed_in": "r²SCAN+U+rVV10 (U = 1.7 eV on Mn)", "starting_structure": "a calculated one from the Alexandria database"}, "ground_state": {"method": "r²SCAN+U+rVV10", "program": "dft", "energy_above_hull_meV_per_atom": 79, "magnetic_order": "antiferromagnetic"}, "notes_on_the_results": {"notes": ["They are fitted to E = −Σ J e·e over pairs of unit vectors, so a positive J favours parallel spins. There are 5 couplings, out to 8.5 Å, which take in those of longer bonds. The fit misses the energies by 0.03 meV per spin, where those energies span 15 meV per spin.", "All of one atom's couplings add up to: Mn +13.9 meV. In such a sum each counts as positive where it favours this order. In the model, parallel spins lie 15 meV per spin above this order, with the structure held.", "In the model this order is stable against every small turn, so no spiral, canting or other order lies lower.", "In one direction its order has next to no stiffness, since its layers or chains are hardly coupled or since couplings cancel, and a lone layer or chain of such spins never quite orders. So the Monte Carlo's figure is only an estimate: the temperature at which the order spreads across the finite sample that was simulated, or across one of its layers. Whether and where the real crystal orders would depend on its anisotropy and on quantum fluctuations, which are left out.", "The remaining notes are on the crystal's structure and ground state.", "The crystal's relaxation moved far from the starting structure.", "In its magnetic order, a distortion shifts atoms by up to 0.01 Å, which is averaged out in the structure that is given."]}, "run_times": {"this_property": ["r²SCAN+U+rVV10 single point, 13 runs (20 atoms, spin-polarised): from 9 s (18 k-points) to 17 s (16 k-points) on 16 vCPUs (Intel Xeon), summing to 2.8 min.", "r²SCAN+U+rVV10 single point, 2 runs (10 atoms, 32 k-points, spin-polarised): 22 to 29 s each on 4 vCPUs (Intel Xeon).", "UppASD, classical Heisenberg Monte Carlo temperature scan with the model's ground state and spin waves (4 spins and 20 couplings per cell, supercells of some thousands of spins): 23 s on 16 vCPUs (AMD EPYC).", "Together these used 54 vCPU-minutes."]}}